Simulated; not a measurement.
{"material": "amorphous SiO₂/largely crystalline HfO₂ with an oxide layer of 50% Sn and 50% W, at 10.9×10¹⁴ cations/cm²", "family": "thinner and thicker dipole layers between amorphous silica and largely crystalline hafnia", "design": {"dopant": "W", "codopant": "Sn", "share": 50, "cations": 12}, "added_cations_1e14_per_cm2": {"Sn": 5.44, "W": 5.44}, "method": "Learned potentials made this structure. NEP89 quenched the two films, and PET-MAD relaxed them, and then, with every mass set to 25 u, melted the middle of the stack at 5000 K, held it at 3200 K for 4.5 ps, cooled it to 1400 K in 9 ps and then to 100 K, and relaxed it. r²SCAN at 500 eV (PAW, Γ point, dipole correction) then relaxed it for up to 12 steps, towards 0.12 eV/Å. Atoms tagged 0 stayed where the potentials put them, and those tagged 2 moved as one body. The undoped stacks' and crystalline oxides' values were calculated beforehand in the DFT code, with the same PAW files. A threshold shift is the vacuum step of a blank, which is the same stack with a layer of HfO₂, less this stack's. The blank's layer has as many cations as this one. What HSE06 adds to the blank is taken from a blank with eight. No cell was tested for whether bonds still join the silica to the hafnia.", "check_against_measurements": "At this dose the method failed its check. With La, Al and Y, mean shifts from the blank were 0.37 V off, where predicting no shift gives 0.29, though the three came out in the measured order. From the stack with no layer, which wasn't the check's zero, they were 0.20 V off. The measured values were interpolated or scaled from other doses, and the other elements and quantities are unchecked at this one. No measured shift was compared for Sn. No measured shift was compared for W.", "limits": "There is no silicon channel, gate metal or fixed charge, and the layer was put at the interface by hand. The potentials have no explicit long-range electrostatics. PET-MAD's energies favour large dipoles more than r²SCAN's do, so it probably exaggerates differences between layers. The slab's free faces can set its gap. The melt's height is fixed by an assumed volume for each oxide, which the added thickness mostly repeats.", "note": "This is one small glass. Its step scatters from glass to glass by 0.6 to 1.2 V, depending on the layer, so only the mean of many is a prediction. A state's shares are as the DFT code divides it among the atoms, and another division would give other shares.", "zero_of_the_shifts": "The blank only adds HfO₂ to HfO₂, which should shift nothing, yet its vacuum step lies 0.41 ± 0.05 V from that of the stack with no layer, for an unknown cause. So the zero of these shifts is unsure by about that much, and those from the blank were mostly more negative than the measured ones.", "threshold_shift_of_all_cells_V": {"mean": -0.424, "standard_error": 0.084, "cells": 115, "mean_from_the_stack_with_no_layer": -0.031}, "r2SCAN": {"vacuum_step_hafnia_less_silica_eV": -0.977, "slab_gap_eV": 2.105, "highest_filled_state_shares": {"Si": 0.0, "O": 0.94, "Hf": 0.06, "W": 0.0, "Sn": 0.0}, "lowest_empty_state_shares": {"Si": 0.02, "O": 0.51, "Hf": 0.02, "W": 0.2, "Sn": 0.25}, "threshold_shift_V": 0.335, "largest_force_left_eV_per_angstrom": 0.622, "dopants": {"Sn": {"effective_coordination_number": 4.63, "oxygen_bond_angstrom": 2.0, "share_of_its_oxygens_on_Si": 0.35, "share_of_its_oxygens_on_Hf": 0.39}, "W": {"effective_coordination_number": 4.39, "oxygen_bond_angstrom": 1.828, "share_of_its_oxygens_on_Si": 0.07, "share_of_its_oxygens_on_Hf": 0.68}}, "Si_O_Si_bridges": 43, "oxygens_on_one_Si": 10, "O_O_bonds": 0}, "structure_from_the_learned_potentials": {"cell_angstrom": [10.5, 10.5, 32.0], "elements": "Si Si O O Si O Si O Si Si O O O O O O Si O O Si O O Si O O O O O Si O O O O Si O O Si Si O O Si O Si Si O O Si Si O O O O O O Si O O O O O O O Si O O Si O Si Si O O Si O O O O O O Hf O Hf O O O Hf O O O O O O O Hf O O Hf O O O Hf O Hf Hf Hf Hf O Hf O Hf Hf O Hf O O O O O Hf O O Hf Hf O O Hf Hf O O O O O O O O O Hf Hf O O O Hf O Hf Hf W O O Sn Sn O O Sn W O O O O O O Sn O O O O O O O Sn W Sn O O O O O O O W O W O W O O O O", "tags": "010100001110000111011110010011111110011000011100010101100011100111101110222111122111211111221222111121221221211221212112212121111211122211211112111111111111111111111111111111111111111111", "positions_angstrom": [[4.026, 0.804, 6.193], [9.012, 4.113, 10.871], [7.85, 9.579, 5.347], [7.84, 6.788, 9.785], [6.425, 9.243, 6.105], [7.815, 1.216, 8.561], [9.622, 6.257, 6.022], [5.628, 2.714, 8.84], [5.059, 7.875, 10.961], [2.873, 2.446, 10.654], [1.84, 5.576, 12.127], [0.784, 2.546, 5.502], [5.471, 4.987, 5.553], [0.204, 5.222, 5.322], [9.85, 6.064, 7.641], [5.436, 7.733, 9.382], [6.943, 2.127, 9.583], [1.956, 9.892, 9.593], [6.724, 6.075, 7.614], [6.416, 6.479, 9.099], [3.49, 5.844, 14.261], [1.163, 7.92, 11.148], [1.973, 5.541, 13.736], [9.876, 7.841, 5.675], [8.093, 5.905, 5.513], [6.253, 7.117, 11.822], [2.8, 4.302, 5.441], [1.184, 4.244, 7.515], [7.829, 6.833, 11.413], [6.468, 1.233, 10.857], [1.634, 6.066, 9.412], [2.061, 1.981, 9.336], [7.802, 3.394, 10.063], [4.75, 4.05, 9.123], [5.67, 5.2, 9.753], [3.598, 0.368, 7.726], [8.024, 10.09, 8.47], [2.093, 6.624, 10.89], [5.568, 1.79, 16.425], [4.524, 2.376, 6.037], [1.084, 0.961, 5.805], [5.212, 10.276, 5.721], [9.383, 9.387, 5.917], [8.824, 9.603, 11.452], [9.51, 3.007, 11.957], [3.62, 3.818, 10.26], [1.238, 4.073, 5.903], [2.177, 0.593, 8.515], [4.113, 4.438, 7.694], [5.065, 9.44, 11.349], [6.049, 7.687, 5.706], [3.622, 7.139, 11.096], [2.629, 0.649, 5.325], [8.116, 9.58, 9.99], [5.197, 0.528, 11.595], [6.734, 9.429, 7.707], [9.28, 9.691, 7.522], [1.032, 0.646, 7.393], [10.129, 4.527, 9.756], [3.669, 3.793, 15.973], [8.471, 5.385, 11.766], [10.432, 10.447, 5.224], [4.257, 4.004, 6.137], [8.198, 0.098, 12.557], [3.422, 5.371, 18.129], [1.319, 9.513, 11.04], [10.334, 10.143, 11.191], [0.467, 5.274, 8.535], [4.496, 4.855, 15.081], [8.725, 8.064, 11.978], [2.143, 10.093, 12.32], [6.55, 6.152, 6.02], [5.391, 9.751, 25.964], [7.857, 8.332, 24.622], [2.842, 9.874, 26.077], [8.886, 2.672, 22.16], [8.43, 1.762, 17.924], [0.088, 1.202, 24.068], [4.675, 1.32, 22.13], [10.364, 9.902, 26.12], [9.693, 1.328, 25.768], [5.321, 8.233, 23.79], [0.221, 8.259, 24.21], [5.285, 5.243, 20.087], [9.46, 4.665, 25.635], [5.788, 8.212, 20.634], [0.433, 4.325, 16.866], [1.18, 6.774, 22.331], [2.362, 4.737, 20.579], [0.077, 4.508, 23.925], [2.953, 6.532, 26.005], [7.881, 4.48, 24.451], [10.302, 0.986, 21.931], [0.457, 2.991, 25.914], [8.326, 6.357, 26.095], [6.613, 9.936, 24.394], [10.203, 5.249, 20.92], [10.475, 1.346, 14.216], [6.965, 5.601, 22.196], [9.575, 4.748, 18.749], [5.421, 1.275, 24.159], [4.238, 8.236, 21.898], [4.096, 8.214, 25.516], [1.786, 2.987, 24.388], [7.415, 9.735, 20.839], [2.609, 8.241, 24.102], [1.498, 9.937, 24.471], [9.116, 6.573, 23.343], [4.148, 1.028, 25.768], [1.933, 2.744, 20.253], [0.186, 8.029, 20.324], [9.518, 8.007, 25.672], [0.266, 6.417, 25.976], [3.959, 6.348, 22.396], [2.686, 4.779, 24.161], [8.178, 7.898, 21.248], [5.674, 1.718, 26.776], [4.814, 4.6, 22.13], [1.205, 2.489, 22.093], [8.544, 2.937, 26.476], [6.822, 6.306, 24.578], [9.016, 4.757, 22.436], [7.932, 0.847, 25.047], [3.702, 3.027, 22.66], [4.216, 4.915, 25.67], [7.052, 6.484, 20.343], [5.391, 4.819, 24.071], [8.813, 0.872, 20.248], [6.332, 10.37, 22.381], [3.372, 2.992, 25.839], [3.671, 10.107, 22.067], [7.678, 8.899, 18.776], [6.065, 2.914, 21.835], [5.445, 6.744, 25.952], [2.626, 1.123, 24.247], [1.58, 6.441, 24.407], [4.592, 1.437, 18.527], [8.879, 9.97, 22.322], [5.904, 4.27, 26.456], [3.114, 10.439, 18.402], [10.008, 7.899, 18.421], [8.666, 6.532, 19.068], [9.956, 8.192, 22.249], [6.733, 2.785, 25.537], [10.33, 5.513, 15.504], [0.59, 1.529, 17.023], [1.976, 2.634, 11.975], [1.66, 1.214, 13.285], [7.314, 2.835, 16.627], [2.8, 2.563, 18.152], [0.806, 0.889, 19.978], [1.924, 2.981, 16.385], [6.257, 8.568, 17.64], [2.993, 9.69, 15.657], [3.743, 1.864, 20.317], [2.845, 7.518, 20.337], [4.346, 7.931, 17.424], [6.244, 6.685, 18.335], [1.336, 4.241, 14.544], [4.867, 2.044, 14.604], [5.489, 5.439, 16.237], [8.267, 4.403, 17.206], [9.711, 6.803, 16.594], [5.536, 10.201, 17.772], [5.221, 0.779, 13.192], [0.912, 6.62, 14.417], [7.966, 4.279, 20.024], [8.796, 1.807, 13.321], [10.109, 1.162, 18.494], [7.515, 2.445, 20.618], [0.897, 9.851, 22.455], [9.93, 9.925, 18.149], [5.672, 3.385, 18.251], [0.071, 3.039, 19.221], [9.055, 4.875, 14.573], [1.354, 8.285, 17.473], [3.929, 1.265, 10.941], [2.932, 9.074, 17.255], [2.824, 1.738, 14.81], [5.098, 5.162, 18.169], [7.479, 2.199, 14.718], [1.497, 6.355, 20.533], [6.942, 8.475, 16.094], [6.161, 1.0, 19.965], [5.272, 3.887, 14.019], [0.73, 6.128, 18.809]]}, "structure_after_r2SCAN": {"cell_angstrom": [10.5, 10.5, 32.0], "elements": "Si Si O O Si O Si O Si Si O O O O O O Si O O Si O O Si O O O O O Si O O O O Si O O Si Si O O Si O Si Si O O Si Si O O O O O O Si O O O O O O O Si O O Si O Si Si O O Si O O O O O O Hf O Hf O O O Hf O O O O O O O Hf O O Hf O O O Hf O Hf Hf Hf Hf O Hf O Hf Hf O Hf O O O O O Hf O O Hf Hf O O Hf Hf O O O O O O O O O Hf Hf O O O Hf O Hf Hf W O O Sn Sn O O Sn W O O O O O O Sn O O O O O O O Sn W Sn O O O O O O O W O W O W O O O O", "tags": "010100001110000111011110010011111110011000011100010101100011100111101110222111122111211111221222111121221221211221212112212121111211122211211112111111111111111111111111111111111111111111", "positions_angstrom": [[4.026, 0.804, 6.193], [9.054, 4.098, 10.851], [7.85, 9.579, 5.347], [7.85, 6.713, 9.797], [6.425, 9.243, 6.105], [7.815, 1.216, 8.561], [9.622, 6.257, 6.022], [5.628, 2.714, 8.84], [5.116, 7.888, 10.961], [2.936, 2.31, 10.672], [1.96, 5.555, 11.956], [0.784, 2.546, 5.502], [5.471, 4.987, 5.553], [0.204, 5.222, 5.322], [9.85, 6.064, 7.641], [5.503, 7.75, 9.39], [6.962, 2.154, 9.572], [1.924, 9.809, 9.474], [6.724, 6.075, 7.614], [6.42, 6.452, 9.103], [3.706, 6.078, 13.965], [1.123, 7.86, 11.028], [2.177, 5.704, 13.536], [9.876, 7.841, 5.675], [8.093, 5.905, 5.513], [6.258, 7.055, 11.825], [2.8, 4.302, 5.441], [1.184, 4.244, 7.515], [7.838, 6.768, 11.421], [6.535, 1.291, 10.89], [1.705, 6.07, 9.294], [1.987, 1.923, 9.416], [7.844, 3.416, 10.019], [4.728, 4.028, 9.126], [5.618, 5.205, 9.754], [3.598, 0.368, 7.726], [8.024, 10.09, 8.47], [2.142, 6.649, 10.753], [5.856, 1.963, 16.114], [4.524, 2.376, 6.037], [1.084, 0.961, 5.805], [5.212, 10.276, 5.721], [9.383, 9.387, 5.917], [8.849, 9.539, 11.426], [9.674, 2.973, 11.834], [3.627, 3.718, 10.268], [1.238, 4.073, 5.903], [2.177, 0.593, 8.515], [4.113, 4.438, 7.694], [5.243, 9.426, 11.418], [6.049, 7.687, 5.706], [3.631, 7.248, 11.026], [2.629, 0.649, 5.325], [8.114, 9.548, 9.979], [5.236, 0.534, 11.503], [6.734, 9.429, 7.707], [9.28, 9.691, 7.522], [1.032, 0.646, 7.393], [10.17, 4.582, 9.777], [3.991, 4.092, 15.709], [8.476, 5.324, 11.778], [10.432, 10.447, 5.224], [4.257, 4.004, 6.137], [8.251, 0.053, 12.536], [3.589, 5.731, 17.695], [1.329, 9.453, 10.935], [10.355, 10.085, 11.163], [0.467, 5.274, 8.535], [4.782, 5.14, 14.734], [8.733, 8.008, 11.964], [2.276, 9.968, 12.117], [6.55, 6.152, 6.02], [5.496, 9.984, 25.589], [7.962, 8.564, 24.247], [2.946, 10.107, 25.702], [9.011, 2.901, 21.881], [8.693, 2.022, 17.622], [0.203, 1.403, 23.712], [4.812, 1.514, 21.755], [10.469, 10.135, 25.746], [9.798, 1.56, 25.393], [5.45, 8.458, 23.416], [0.333, 8.49, 23.845], [5.447, 5.52, 19.653], [9.565, 4.898, 25.26], [5.936, 8.503, 20.251], [0.57, 4.613, 16.661], [1.326, 7.044, 21.964], [2.496, 5.045, 20.175], [0.186, 4.766, 23.556], [3.058, 6.765, 25.63], [7.986, 4.712, 24.076], [10.449, 1.221, 21.596], [0.561, 3.224, 25.539], [8.431, 6.59, 25.72], [6.718, 10.169, 24.02], [10.348, 5.551, 20.585], [10.733, 1.124, 14.091], [7.055, 5.894, 21.811], [9.768, 4.982, 18.506], [5.526, 1.508, 23.784], [4.393, 8.482, 21.535], [4.201, 8.447, 25.141], [1.891, 3.22, 24.014], [7.583, 10.015, 20.466], [2.714, 8.474, 23.727], [1.602, 10.17, 24.096], [9.223, 6.814, 22.974], [4.253, 1.26, 25.393], [2.225, 2.99, 20.097], [0.319, 8.292, 19.968], [9.623, 8.239, 25.298], [0.371, 6.65, 25.602], [4.092, 6.594, 22.004], [2.791, 5.012, 23.786], [8.321, 8.165, 20.852], [5.778, 1.951, 26.401], [4.992, 4.89, 21.703], [1.28, 2.762, 21.839], [8.648, 3.17, 26.102], [6.927, 6.539, 24.203], [9.137, 5.003, 22.065], [8.037, 1.08, 24.672], [3.723, 3.305, 21.904], [4.32, 5.148, 25.295], [7.182, 6.786, 19.952], [5.482, 5.011, 23.675], [9.022, 1.132, 19.931], [6.463, 10.623, 21.985], [3.477, 3.224, 25.464], [3.799, 10.32, 21.84], [7.908, 9.148, 18.365], [6.198, 3.143, 21.505], [5.549, 6.976, 25.577], [2.731, 1.356, 23.872], [1.684, 6.674, 24.032], [4.794, 1.728, 18.158], [9.0, 10.207, 21.971], [6.009, 4.503, 26.081], [3.271, 10.852, 17.381], [10.112, 8.178, 18.084], [8.784, 6.768, 18.696], [10.078, 8.428, 21.89], [6.838, 3.017, 25.162], [10.51, 5.783, 15.282], [0.828, 1.873, 16.767], [2.294, 2.382, 12.134], [2.05, 0.878, 13.439], [7.598, 3.028, 16.307], [3.041, 2.96, 17.946], [1.064, 1.15, 19.701], [2.17, 3.33, 16.191], [6.445, 8.878, 17.248], [2.591, 9.803, 14.806], [3.851, 1.743, 19.918], [3.001, 7.821, 19.958], [4.474, 8.412, 16.61], [6.284, 7.048, 17.94], [1.575, 4.464, 14.441], [4.995, 2.331, 14.381], [5.76, 5.792, 15.855], [8.39, 4.658, 16.968], [9.833, 7.134, 16.252], [5.68, 10.412, 17.674], [5.005, 0.914, 13.072], [1.137, 6.82, 14.166], [8.151, 4.532, 19.787], [9.123, 1.687, 13.171], [10.374, 1.456, 18.23], [7.699, 2.692, 20.33], [1.017, 10.074, 22.087], [10.204, 10.216, 17.867], [5.791, 3.638, 17.9], [0.292, 3.299, 19.027], [9.272, 5.098, 14.347], [1.544, 8.526, 17.144], [4.022, 1.111, 10.635], [2.948, 9.361, 16.492], [3.04, 1.949, 14.841], [5.249, 5.421, 17.732], [7.826, 2.41, 14.439], [1.656, 6.662, 20.167], [7.146, 9.0, 15.714], [6.399, 1.312, 19.58], [5.518, 4.111, 13.702], [0.861, 6.42, 18.46]]}, "run_times": ["melt and quench of 2 cells with the learned potential PET-MAD, 64 runs (186 atoms): 2,515 to 9,291 s each on 4 vCPUs (AMD EPYC, Intel Xeon).", "r²SCAN relaxation, 127 runs (186 atoms): 167 to 864 s each on 16 vCPUs (AMD EPYC, Intel Xeon).", "HSE06 single point, 4 runs (186 atoms): 613 to 890 s each on 16 vCPUs (AMD EPYC)."]}